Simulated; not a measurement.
{"formula": "Lu2Ge2O7", "space_group": "P-1", "property": "electric field gradients and quadrupole couplings", "method": {"name": "r²SCAN", "program": "dft", "known_error": "In our tests on 74 crystals, 83 quadrupole couplings of various elements lay typically 10% from the measured ones, and within 25% four times in five, though small ones can be far off."}, "notes": ["The gradients are for atoms at rest. Vzz is the tensor's principal value of largest size. A coupling is the size of eQVzz/h, for the isotope's tabulated quadrupole moment Q (Stone, IAEA, INDC(NDS)-0833, 2021). A site's number counts its element's sites in the structure's order.", "Spin–orbit coupling is left out, which can move the gradients at and beside Lu. In our tests it moved some heavy elements' by next to nothing, and Bi's in Bi₂Se₃ by over half.", "The remaining notes are on the crystal's structure and ground state.", "The gap in r²SCAN is typically 20 to 30% too narrow, by our tests."], "caution": "Some of these results are doubtful; see the notes after them.", "structure": {"cell": {"a": 6.583, "b": 6.795, "c": 6.824, "alpha": 83.87, "beta": 63.16, "gamma": 82.19}, "sites": [["Lu", "2i", 0.2313, 0.4462, 0.2434], ["Lu", "2i", 0.2447, 0.8444, 0.8366], ["Ge", "2i", 0.2302, 0.9387, 0.3514], ["Ge", "2i", 0.298, 0.3336, 0.7299], ["O", "2i", 0.0385, 0.9008, 0.6403], ["O", "2i", 0.1369, 0.1613, 0.9271], ["O", "2i", 0.1435, 0.4632, 0.5959], ["O", "2i", 0.2555, 0.7657, 0.1692], ["O", "2i", 0.3516, 0.5114, 0.87], ["O", "2i", 0.3921, 0.1442, 0.2453], ["O", "2i", 0.4481, 0.7937, 0.4518]], "relaxed_in": "r²SCAN", "starting_structure": "a calculated one from the Open Quantum Materials Database"}, "values": {"sites": {"Lu1": {"Vzz_1e21_V_per_m2": 31.9, "asymmetry": 0.82, "isotope": "175Lu", "quadrupole_coupling_size_MHz": 2690, "highest_NQR_line_MHz": 535}, "Lu2": {"Vzz_1e21_V_per_m2": -20.5, "asymmetry": 0.69, "isotope": "175Lu", "quadrupole_coupling_size_MHz": 1728, "highest_NQR_line_MHz": 352}, "Ge1": {"Vzz_1e21_V_per_m2": 9.59, "asymmetry": 0.36, "isotope": "73Ge", "quadrupole_coupling_size_MHz": 45.5, "highest_NQR_line_MHz": 7.5}, "Ge2": {"Vzz_1e21_V_per_m2": 2.63, "asymmetry": 0.13, "isotope": "73Ge", "quadrupole_coupling_size_MHz": 12.5, "highest_NQR_line_MHz": 2.08}, "O1": {"Vzz_1e21_V_per_m2": 5.7, "asymmetry": 0.8, "Vzz_axis": "at 20° to its shortest bond (to Ge)", "isotope": "17O", "quadrupole_coupling_size_MHz": 3.53, "highest_NQR_line_MHz": 0.964}, "O2": {"Vzz_1e21_V_per_m2": 8.42, "asymmetry": 0.5, "Vzz_axis": "towards a neighbouring Ge", "isotope": "17O", "quadrupole_coupling_size_MHz": 5.21, "highest_NQR_line_MHz": 1.5}, "O3": {"Vzz_1e21_V_per_m2": 8.64, "asymmetry": 0.55, "Vzz_axis": "towards a neighbouring Ge", "isotope": "17O", "quadrupole_coupling_size_MHz": 5.35, "highest_NQR_line_MHz": 1.52}, "O4": {"Vzz_1e21_V_per_m2": 9.41, "asymmetry": 0.48, "Vzz_axis": "towards a neighbouring Ge", "isotope": "17O", "quadrupole_coupling_size_MHz": 5.83, "highest_NQR_line_MHz": 1.68}, "O5": {"Vzz_1e21_V_per_m2": 7.12, "asymmetry": 0.33, "Vzz_axis": "towards a neighbouring Ge", "isotope": "17O", "quadrupole_coupling_size_MHz": 4.41, "highest_NQR_line_MHz": 1.3}, "O6": {"Vzz_1e21_V_per_m2": 9.04, "asymmetry": 0.23, "Vzz_axis": "towards a neighbouring Ge", "isotope": "17O", "quadrupole_coupling_size_MHz": 5.59, "highest_NQR_line_MHz": 1.66}, "O7": {"Vzz_1e21_V_per_m2": 9.4, "asymmetry": 0.82, "Vzz_axis": "at 14° to its shortest bond (to Ge)", "isotope": "17O", "quadrupole_coupling_size_MHz": 5.82, "highest_NQR_line_MHz": 1.59}}}, "ground_state": {"method": "r²SCAN", "program": "dft", "energy_above_hull_meV_per_atom": 46, "magnetic_order": "none"}, "notes_on_the_results": {"notes": ["By Löwdin's projections, O4's p orbital along the axis of Vzz holds 1.53 electrons, and the two across it 1.76 each on average; O6's p orbital along the axis of Vzz holds 1.54 electrons, and the two across it 1.76 each on average; O7's p orbital along the axis of Vzz holds 1.53 electrons, and the two across it 1.76 each on average. These counts move charge from anions to cations, so they compare only between sites with like neighbours, and to about 0.03 electron. In our tests such counts followed large changes of a gradient, but not always those of about 10%.", "Where the asymmetry is near 1, Vzz's sign and axis say little.", "The remaining notes are on the crystal's structure and ground state.", "The crystal's relaxation began in space group P1 with 22 atoms in the primitive cell, and ended within 0.03 Å of the higher symmetry of space group P-1.", "The crystal lies 46 meV per atom above another structure of this formula, one built by analogy with a form of Ho₂Ge₂O₇, in space group Fd-3m.", "Another structure of this formula, a measured one (COD 1563634) in space group P4_12_12, lies 28 meV per atom below the crystal."]}, "run_times": {"this_property": ["r²SCAN single point with electric field gradients (22 atoms, 180 k-points): 15 s on 16 vCPUs (AMD EPYC).", "r²SCAN single point (22 atoms, 180 k-points): 22 s on 16 vCPUs (AMD EPYC).", "Together these used 9.9 vCPU-minutes."]}}